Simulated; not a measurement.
{"formula": "Fe2InBr6Cl2", "space_group": "P1", "property": "relaxed structure and formation energy", "method": {"name": "r²SCAN+U+rVV10 (U = 2.5 eV on Fe)", "program": "dft", "known_error": "On oxides and halides with a U in our tests, it missed measured formation enthalpies by 0.03 eV per atom and volumes by 2% on average. Its competing phases and elements may have used any of our builds. Put on one zero, their energies agreed within 0.13 meV per atom in nine of ten, but about one magnetic run in fifty ended in another state."}, "notes": ["A learned potential took the relaxation's first steps, and DFT finished it. No distortion of lower symmetry was looked for, except any that an order of spins or orbitals brings, so the crystal may be unstable against one.", "The hull is built from a list of measured and predicted phases of these elements, in the same method. Most of those were relaxed by a learned potential and then loosely by DFT, which in a few left the potential's cell as it was.", "The energies of the metals with a U, and of O₂, F₂ and Cl₂, each have a shift that is fitted to measured formation enthalpies.", "A label such as Fe1 counts that element's sites, in the structure's order.", "Our list of phases has no other structure of this formula, so none was compared.", "Its gap is called direct or indirect in the zone of the magnetic cell, which is twice as large as the crystal's primitive cell and folds its bands.", "In our tests on five chlorides and bromides, the gap in r²SCAN with a U was up to 1.5 eV too narrow.", "r²SCAN+U+rVV10 can choose the wrong magnetic order, or give one to a crystal that really has none.", "With a U, an order of the d orbitals can distort a crystal far more than it really does."], "caution": "Some of these results are doubtful; see the notes after them.", "values": {"formation_energy_eV_per_atom": -0.795, "energy_above_hull_meV_per_atom": 143, "band_gap_eV": 0.93, "gap_is_direct": false, "least_direct_gap_eV": 1.01, "density_g_per_cm3": 3.68, "volume_Å3_per_atom": 31.83, "magnetic_order": "antiferromagnetic", "kind_of_order_is_decided_in_this_method": true, "net_moment_μB_per_formula_unit": 0.0, "dimensions_of_bonding": 2, "is_polar": true, "nearest_neighbours_Å": {"Fe–Cl": 2.13, "Fe–Br": 2.4, "In–Br": 2.6}, "neighbours": {"Fe1 and Fe2": "1 Cl at 2.13 to 2.18 Å and 3 Br at 2.40 to 2.53 Å [FeClBr₃ tetrahedron, angles 103 to 118°]", "In": "6 Br at 2.60 to 2.81 Å [InBr₆ octahedron, angles 83 to 97°]", "Br1, Br2, Br3, Br4, Br5 and Br6": "1 Fe at 2.40 to 2.53 Å and 1 In at 2.60 to 2.81 Å (Fe–Br–In 122 to 125°)", "Cl1 and Cl2": "1 Fe at 2.13 to 2.18 Å"}, "lowest_mixture_of_other_formulas": [{"formula": "FeBr3", "space_group": "R-3", "share_of_atoms": 0.364, "formation_energy_eV_per_atom": -0.658, "structure_is_from": "the Materials Project"}, {"formula": "InBr3", "space_group": "C2/m", "share_of_atoms": 0.364, "formation_energy_eV_per_atom": -1.007, "structure_is_from": "the Materials Project"}, {"formula": "FeCl2", "space_group": "C2/m", "share_of_atoms": 0.273, "formation_energy_eV_per_atom": -1.217, "structure_is_from": "the Materials Project"}], "energy_above_that_mixture_meV_per_atom": 143}, "structure": {"cell": {"a": 6.626, "b": 6.642, "c": 9.148, "alpha": 89.05, "beta": 88.63, "gamma": 60.44}, "sites": [["Fe", "1a", 0, 0, 0], ["Fe", "1a", 0.3247, 0.3224, 0.5342], ["In", "1a", 0.6649, 0.6582, 0.257], ["Br", "1a", 0.0159, 0.6421, 0.1125], ["Br", "1a", 0.3344, 0.6649, 0.4538], ["Br", "1a", 0.3464, 0.9993, 0.1028], ["Br", "1a", 0.6442, 0.3329, 0.1109], ["Br", "1a", 0.6658, 0.9775, 0.4529], ["Br", "1a", 0.9797, 0.3285, 0.4523], ["Cl", "1a", 0.3185, 0.3221, 0.767], ["Cl", "1a", 0.9854, 0.9801, 0.7635]], "relaxed_in": "r²SCAN+U+rVV10 (U = 2.5 eV on Fe)", "before_relaxation": {"source": "a calculated one from the Alexandria database", "space_group": "P-3", "cell": {"a": 6.88, "c": 9.654}, "sites": [["Fe", "2d", "1/3", "2/3", 0.254], ["In", "1a", 0, 0, 0], ["Br", "6g", 0.0061, 0.3334, 0.1703], ["Cl", "2d", "1/3", "2/3", 0.4754]]}}, "notes_on_the_results": {"notes": ["The crystal's relaxation began in space group P-3 with 11 atoms in the primitive cell, and didn't keep that symmetry.", "Through its 3 Br and 1 Cl, each Fe shares corners with 3 In. Through its 6 Br, In shares corners with 6 Fe.", "The strongest bonds, judged by their lengths, form layers, and the shortest contact between those is Br–Cl at 3.59 Å.", "The formation energy is relative to Fe's fitted energy, fcc In, solid Br₂ and Cl₂'s fitted energy.", "Occupations of the d shells' natural orbitals, out of 1 for each spin, with U = 2.5 eV on Fe: Fe1, majority 1.00 × 3, 0.99 × 2 and minority 0.97, 0.13, 0.10, 0.08, 0.03; Fe2, majority 1.00 × 4, 0.99 and minority 0.26 × 3, 0.12 × 2.", "The electrons with a U may settle in several states, and this is the lowest that a search found in this cell. The orbitals with a U have less symmetry than the starting structure, and the atoms were free to follow."]}, "run_times": {"relaxation_and_ground_state": ["The learned potential PET-OMat, first guess at the structure, which DFT may not use (11 atoms): 11 s on 4 vCPUs (AMD EPYC).", "r²SCAN+U+rVV10 single point, 2 runs (11 atoms, 24 k-points, spin-polarised): 61 s to 10 min each on 4 vCPUs (Intel Xeon).", "r²SCAN+U+rVV10 search for the lowest filling of the orbitals, 2 runs (11 atoms, spin-polarised, light settings): 7.0 min (9 k-points) and 11 min (12 k-points) on 4 vCPUs (Intel Xeon).", "r²SCAN+U+rVV10 search for the lowest filling of the orbitals (22 atoms, 8 k-points, spin-polarised, light settings): 4.2 min on 16 vCPUs (Intel Xeon).", "r²SCAN+U+rVV10 relaxation, 7 runs (spin-polarised): from 69 s (11 atoms, 75 k-points, 2 steps) to 9.6 min (11 atoms, 150 k-points, 14 steps) on 16 vCPUs (Intel Xeon), summing to 21 min.", "r²SCAN+U+rVV10 single point, 25 runs (spin-polarised): from 18 s (22 atoms, 12 k-points, light settings) to 79 s (11 atoms, 144 k-points) on 16 vCPUs (Intel Xeon), summing to 15 min.", "r²SCAN+U+rVV10 single point (11 atoms, 48 k-points, light settings): 24 s on 4 vCPUs (Intel Xeon).", "r²SCAN+U+rVV10 single point with band energies, 2 runs (22 atoms, 60 k-points, spin-polarised): 2.4 min (bands at 59 k-points) and 2.9 min (bands at 112 k-points) on 16 vCPUs (Intel Xeon).", "Together these used 14 vCPU-hours."]}}